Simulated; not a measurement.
{"formula": "MoS2", "space_group": "P6_3/mmc", "property": "a dopant's or impurity's charge states, levels and formation energy", "of": {"defect": "Er on Mo's site"}, "series": ["Guests on Mo's site in MoS2 (P6_3/mmc)", "Er on Mo's site in different crystals"], "results": {"r²SCAN+rVV10": {"method": {"name": "r²SCAN+rVV10 supercell at one k-point, searched from several starting structures in PBEsol, corrected for its size, and set against HSE06's band edges, with the energies of the states that are stable or nearly so from a larger supercell of 114 atoms, with the 4f electrons of Er held in the core, as many as Er³⁺ has", "program": "VASP 6.6.1 for the supercells and the alignment of the band edges, and our DFT code for the host's permittivities, gap in HSE06 and competing phases, with our own scripts for the search, the relaxations and the size correction", "known_error": "As it's run here, 23 levels of single acceptors were 0.20 eV from measured ones on average, or 48% of their mean depth, and mostly too deep. It gave no value for 1 more, which may be the harder ones. The tests of the method as it's run here weren't blind: the calculation, and our rules for which values count, were refined after results on those cases had been seen, though nothing was fitted to them. With earlier builds and no larger supercell, a blind test missed our pass mark on 15 acceptors, whose depths were 0.20 eV from measured ones on average (75% of the mean depth), and mostly too large. Any level at which the 4f shell of Er gains or loses an electron is missing, and so is any charge that needs one. Formation energies were checked only for 8 interstitial 3d metals in Si, and were 0.43 eV (16%) from measured ones on average, and mostly too low.", "formation_energies": "They are VASP's, all raised by 0.10 eV, which is our DFT code's difference from it on single points at a charge of −1, each with its own elements. That is because VASP's PAW files here are lighter."}, "values": {"host_band_gap_in_HSE06_eV": 1.48, "stable_charges": [0, -1, -2, -3], "transition_levels": [{"charges": "0/-1", "above_valence_band_eV": 0.11, "below_conduction_band_eV": 1.37}, {"charges": "-1/-2", "above_valence_band_eV": 0.78, "below_conduction_band_eV": 0.69}, {"charges": "-2/-3", "above_valence_band_eV": 1.23, "below_conduction_band_eV": 0.24}], "formation_energy_with_fermi_level_at_valence_band_top_eV": {"+1": 4.17, "0": 3.71, "-1": 3.82, "-2": 4.61, "-3": 5.84}, "formation_energy_with_fermi_level_in_mid_gap_eV": 3.08, "growth_for_these_energies": {"favours_the_defect": "most", "chemical_potentials_from_elements_at_0_K_eV": {"Er": -5.88, "Mo": -2.92}, "in_equilibrium_with": ["solid ErS₂ from the Materials Project"]}, "unpaired_electrons_outside_4f_shells": {"0": 1, "-1": null, "-2": 1, "-3": 0}}, "bader_charges": {"method": "Bader's partition of r²SCAN+rVV10's density in our DFT code, on VASP's structures and spins, in units of e. They are usually much smaller than formal charges.", "by_the_cell's_charge": {"0": {"guest": 1.67, "atom_that_it_replaces": 1.32, "nearest_neighbours": [{"element": "S", "count": 6, "mean_charge": -0.75, "in_the_perfect_crystal": -0.66}]}, "−1": {"guest": 1.65, "atom_that_it_replaces": 1.32, "nearest_neighbours": [{"element": "S", "count": 6, "mean_charge": -0.78, "in_the_perfect_crystal": -0.66}]}, "−2": {"guest": 1.63, "atom_that_it_replaces": 1.32, "nearest_neighbours": [{"element": "S", "count": 6, "mean_charge": -0.81, "in_the_perfect_crystal": -0.66}]}, "−3": {"guest": 1.61, "atom_that_it_replaces": 1.32, "nearest_neighbours": [{"element": "S", "count": 6, "mean_charge": -0.84, "in_the_perfect_crystal": -0.66}]}}}, "second_code": {"method": "Our DFT code repeated the stable states in r²SCAN+rVV10 as single points on VASP's structures and spins, with its own PAW files and its own energies of the elements. It then searched each for a lower electronic state, with the spin free and the atoms held. The structures, the band edges, any change in a larger supercell and any hydrogen-like estimate are taken from the first calculation, so those aren't checked.", "levels_above_valence_band": {"(0/−1)": {"VASP_eV": 0.11, "dft_eV": 0.1, "difference_as_percent_of_the_gap": -0.5}, "(−1/−2)": {"VASP_eV": 0.78, "dft_eV": 0.76, "difference_as_percent_of_the_gap": -1.3}, "(−2/−3)": {"VASP_eV": 1.23, "dft_eV": 1.2, "difference_as_percent_of_the_gap": -2.1}}, "formation_energy_from_the_elements_in_mid_gap": {"VASP_eV": 0.02, "dft_eV": 0.12}, "search_by_charge": {"0": "It found no state more than 0.05 eV lower.", "−1": "It found no state more than 0.05 eV lower.", "−2": "It found no state more than 0.05 eV lower.", "−3": "It found no state more than 0.05 eV lower."}}, "g0w0": {"method": "Our DFT code ran G₀W₀ from r²SCAN, without spin–orbit coupling, on the host's own cell, with a k-mesh of 5×5×2, and on the defect's closed shells, with the supercell's 54 sites and one k-point. A closed shell's quasiparticle gives the level with the atoms held, and our own code corrects that for the cell's size, taking its charge as a point. It also adds the change that treating the layers as dielectric slabs makes to r²SCAN+rVV10's level in that cell. VASP's energy of the relaxation that follows is added where an electron leaves, and subtracted where one arrives. A level that takes several electrons at once is the mean of its steps. These levels weren't converged in the cell's size or checked against measurements, and a d or f level can depend strongly on the functional from which G₀W₀ starts.", "host's_gap_eV": 1.41, "levels": {"(0/−1)": {"r²SCAN+rVV10's_level_as_percent_of_HSE06's_gap": 8, "doubt": "Our DFT code warned of this quasiparticle, or it mixes several of r²SCAN's orbitals.", "G₀W₀'s_level_above_its_valence_band_eV": 0.11, "as_percent_of_its_gap": 8, "steps": [{"from_charge": -1, "to_charge": 0, "G₀W₀'s_level_with_the_atoms_held_eV": 0.11, "r²SCAN+rVV10's_relaxation_energy_eV": 0.02, "change_in_a_larger_supercell_eV": -0.02}]}, "(−1/−2)": {"r²SCAN+rVV10's_level_as_percent_of_HSE06's_gap": 53, "G₀W₀'s_level_above_its_valence_band_eV": 0.72, "as_percent_of_its_gap": 51, "steps": [{"from_charge": -1, "to_charge": -2, "G₀W₀'s_level_with_the_atoms_held_eV": 0.7, "r²SCAN+rVV10's_relaxation_energy_eV": 0.03, "change_in_a_larger_supercell_eV": 0.06}]}, "(−2/−3)": {"r²SCAN+rVV10's_level_as_percent_of_HSE06's_gap": 83, "doubt": "Our DFT code warned of this quasiparticle, or it mixes several of r²SCAN's orbitals.", "G₀W₀'s_level_above_its_valence_band_eV": 1.29, "as_percent_of_its_gap": 92, "steps": [{"from_charge": -3, "to_charge": -2, "G₀W₀'s_level_with_the_atoms_held_eV": 1.26, "r²SCAN+rVV10's_relaxation_energy_eV": 0.01, "change_in_a_larger_supercell_eV": 0.02}]}}}}, "HSE06": {"method": {"name": "HSE06 supercell at one k-point, with the atoms relaxed from where r²SCAN+rVV10 left them after a search in PBEsol, and corrected for its size, with r²SCAN+rVV10's changes of energy in a larger supercell of 114 atoms, with the 4f electrons of Er held in the core, as many as Er³⁺ has", "program": "Our DFT code, after the semilocal runs in VASP 6.6.1, with our own scripts for the search, the relaxations and the size correction", "known_error": "As it's run here, 22 levels of single acceptors were 0.12 eV from measured ones on average, or 29% of their mean depth. It gave no value for 2 more, which may be the harder ones. The tests of the method as it's run here weren't blind: the calculation, and our rules for which values count, were refined after results on those cases had been seen, though nothing was fitted to them. Any level at which the 4f shell of Er gains or loses an electron is missing, and so is any charge that needs one."}, "values": {"host_band_gap_eV": 1.35, "stable_charges": [0, -1, -2, -3], "transition_levels": [{"charges": "0/-1", "rests_on": "a hydrogen-like model with r²SCAN's band mass", "above_valence_band_eV": 0.09, "below_conduction_band_eV": 1.26, "kind": "shallow acceptor"}, {"charges": "-1/-2", "above_valence_band_eV": 0.61, "below_conduction_band_eV": 0.74}, {"charges": "-2/-3", "above_valence_band_eV": 1.06, "below_conduction_band_eV": 0.29}]}}, "DD-RSH-CAM": {"method": {"name": "DD-RSH-CAM supercell at one k-point, with the atoms relaxed from where r²SCAN+rVV10 left them after a search in PBEsol, and corrected for its size, with r²SCAN+rVV10's changes of energy in a larger supercell of 114 atoms, with the 4f electrons of Er held in the core, as many as Er³⁺ has", "program": "Our DFT code, after the semilocal runs in VASP 6.6.1, with our own scripts for the search, the relaxations and the size correction", "known_error": "As it's run here, 20 levels of single acceptors were 0.53 eV from measured ones on average, or 122% of their mean depth, and mostly too deep. We count that as a miss. It gave no value for 4 more, which may be the harder ones. The tests of the method as it's run here weren't blind: the calculation, and our rules for which values count, were refined after results on those cases had been seen, though nothing was fitted to them. Any level at which the 4f shell of Er gains or loses an electron is missing, and so is any charge that needs one."}, "values": {"host_band_gap_eV": 1.38, "stable_charges": [0, -1, -2, -3], "transition_levels": [{"charges": "0/-1", "rests_on": "a hydrogen-like model with r²SCAN's band mass", "above_valence_band_eV": 0.09, "below_conduction_band_eV": 1.29, "kind": "shallow acceptor"}, {"charges": "-1/-2", "above_valence_band_eV": 0.63, "below_conduction_band_eV": 0.74}, {"charges": "-2/-3", "above_valence_band_eV": 1.09, "below_conduction_band_eV": 0.29}]}}}, "agreement": "The functionals r²SCAN+rVV10, HSE06 and DD-RSH-CAM agree that this defect can turn negative (an acceptor level), and that it is stable at a charge of 0, −1, −2 and −3. A level counts here however deep it is, and needn't dope the crystal. Of the levels that can be compared, (−1/−2) differs most: r²SCAN+rVV10, HSE06 and DD-RSH-CAM put it 53%, 45% and 46% of the way up their gaps, and differ by 8% of the gap. These results aren't independent: the hybrids start from r²SCAN+rVV10's structures and spins, or from each other's, and try no other charge, and r²SCAN+rVV10 takes HSE06's band edges.", "formation_energy_from_the_elements_in_mid_gap": {"about": "The guest comes from its element at 0 K, and any atom that it replaces returns to its own, so no compound limits their chemical potentials. The Fermi level is in the middle of HSE06's gap, and each method has its own lowest charge there. The elements have r²SCAN's structures and magnetic orders in each method, but for weak moments and moves worth under 0.05 eV, and any change that r²SCAN found in a larger supercell is added in each. Unless it's noted otherwise, the r²SCAN and rev-vdW-DF2 values are VASP's, shifted by our DFT code's difference from it on single points in r²SCAN. The HSE06 value comes from the same code and supercells as its levels, with no dispersion forces. The rev-vdW-DF2 value comes from single points in VASP on r²SCAN's structures and spins, at each charge within 0.5 eV of the lowest in r²SCAN. HSE06's and rev-vdW-DF2's formation energies haven't been checked against measurements. The charge in mid-gap is −1 in r²SCAN+rVV10, −2 in HSE06, −1 in rev-vdW-DF2. HSE06's value rests on elemental Mo, and a hybrid is poorly suited to a metal with partly filled d bands. The 4f electrons of Er are held in the core, in the metal too, which may move all these values alike by some tenths of an eV.", "r²SCAN+rVV10": {"program": "VASP, shifted towards our DFT code", "charge": -1, "energy_eV": 0.12}, "HSE06": {"program": "our DFT code", "charge": -2, "energy_eV": 0.34, "by_charge_with_fermi_level_at_valence_band_top_eV": {"−1": 1.09, "−2": 1.69, "−3": 2.75}}, "rev-vdW-DF2": {"program": "VASP, shifted towards our DFT code", "charge": -1, "energy_eV": 0.22}, "agreement": {"on_the_sign": "they agree", "spread_eV": 0.22, "spread_as_percent_of_the_mean_size": 97}}, "explaining_quantities": {"about": "These are for the first supercell, and the charges that came out stable, except those whose energy is only an estimate. Each functional relaxes from the last one's structure, and stops once it's predicted to gain under 8 meV more (16 in r²SCAN, after its first step), so distances may be a few hundredths of an Å off its own minimum, or still the last one's. One k-point can split bonds that should be equal, by as much as 6% for a soft centre in a narrow gap, and so a splitting of that size doesn't show a real distortion. A guest's move off its site may be false too. Orbitals are Kohn–Sham ones at the supercell's one k-point, which misses the band edges, and count from that functional's own valence-band top with no correction for the cell's charge, so they aren't transition levels. The nearest atoms needn't all be bonded.", "host_band_edges_on_r²SCAN+rVV10's_structure_with_the_mean_potentials_aligned": {"r²SCAN+rVV10": {"valence_band_top_eV": 0.0, "conduction_band_bottom_eV": 1.02}, "HSE06": {"valence_band_top_eV": -0.29, "conduction_band_bottom_eV": 1.19}}, "host_static_permittivity_in_r²SCAN_principal_values": [5.8, 14.8, 14.8], "r²SCAN+rVV10": {"moments_and_shares": "within VASP's atomic spheres", "nearest_atoms_of_the_replaced_atom_Å": {"S": [2.4, 2.4, 2.4, 2.4, 2.4, 2.41]}, "by_charge": {"0": {"no_atom_moved_in_this_functional": true, "nearest_atoms_Å": {"S": [2.55, 2.55, 2.57, 2.57, 2.58, 2.58]}, "guest_off_its_site_Å": 0.02, "largest_move_of_a_host_atom_Å": 0.18, "the_cell's_moment_μB": 1, "moment_on_the_guest_μB": 0.06, "highest_filled_orbital": {"eV": -0.41, "percent_on_the_guest": 5}, "lowest_empty_orbital": {"eV": -0.17, "percent_on_the_guest": 7}}, "-1": {"is_settled": false, "no_atom_moved_in_this_functional": true, "nearest_atoms_Å": {"S": [2.55, 2.55, 2.57, 2.57, 2.57, 2.58]}, "guest_off_its_site_Å": 0.02, "largest_move_of_a_host_atom_Å": 0.18, "the_cell's_moment_μB": 0, "highest_filled_orbital": {"eV": -0.07, "percent_on_the_guest": 7}, "lowest_empty_orbital": {"eV": 0.33, "percent_on_the_guest": 10}}, "-2": {"no_atom_moved_in_this_functional": true, "nearest_atoms_Å": {"S": [2.56, 2.56, 2.57, 2.57, 2.58, 2.58]}, "guest_off_its_site_Å": 0.01, "largest_move_of_a_host_atom_Å": 0.18, "the_cell's_moment_μB": 1, "moment_on_the_guest_μB": 0.07, "highest_filled_orbital": {"eV": 0.47, "percent_on_the_guest": 9}, "lowest_empty_orbital": {"eV": 0.69, "percent_on_the_guest": 10}}, "-3": {"no_atom_moved_in_this_functional": true, "nearest_atoms_Å": {"S": [2.56, 2.56, 2.57, 2.57, 2.58, 2.58]}, "guest_off_its_site_Å": 0.01, "largest_move_of_a_host_atom_Å": 0.17, "the_cell's_moment_μB": 0, "highest_filled_orbital": {"eV": 0.79, "percent_on_the_guest": 9}, "lowest_empty_orbital": {"eV": 1.09, "percent_on_the_guest": 0}}}}, "HSE06": {"moments_and_shares": "Hirshfeld's and Voronoi's, in our DFT code", "nearest_atoms_of_the_replaced_atom_Å": {"S": [2.39, 2.39, 2.39, 2.39, 2.39, 2.39]}, "by_charge": {"-1": {"nearest_atoms_Å": {"S": [2.56, 2.56, 2.57, 2.57, 2.58, 2.58]}, "guest_off_its_site_Å": 0.02, "largest_move_of_a_host_atom_Å": 0.2, "the_cell's_moment_μB": 0, "highest_filled_orbital": {"eV": -0.12, "percent_on_the_guest": 5}, "lowest_empty_orbital": {"eV": 0.68, "percent_on_the_guest": 7}}, "-2": {"nearest_atoms_Å": {"S": [2.56, 2.56, 2.57, 2.57, 2.58, 2.58]}, "guest_off_its_site_Å": 0.01, "largest_move_of_a_host_atom_Å": 0.19, "the_cell's_moment_μB": 1, "moment_on_the_guest_μB": 0.08, "highest_filled_orbital": {"eV": 0.5, "percent_on_the_guest": 6}, "lowest_empty_orbital": {"eV": 1.11, "percent_on_the_guest": 7}}, "-3": {"nearest_atoms_Å": {"S": [2.56, 2.56, 2.57, 2.57, 2.57, 2.57]}, "guest_off_its_site_Å": 0.01, "largest_move_of_a_host_atom_Å": 0.19, "the_cell's_moment_μB": 0, "highest_filled_orbital": {"eV": 0.9, "percent_on_the_guest": 7}, "lowest_empty_orbital": {"eV": 1.4, "percent_on_the_guest": 0}}}}, "DD-RSH-CAM": {"moments_and_shares": "Hirshfeld's and Voronoi's, in our DFT code", "nearest_atoms_of_the_replaced_atom_Å": {"S": [2.39, 2.39, 2.39, 2.39, 2.39, 2.39]}, "by_charge": {"-1": {"nearest_atoms_Å": {"S": [2.56, 2.56, 2.58, 2.58, 2.58, 2.58]}, "guest_off_its_site_Å": 0.02, "largest_move_of_a_host_atom_Å": 0.21, "the_cell's_moment_μB": 0, "highest_filled_orbital": {"eV": -0.1, "percent_on_the_guest": 6}, "lowest_empty_orbital": {"eV": 0.7, "percent_on_the_guest": 7}}, "-2": {"nearest_atoms_Å": {"S": [2.56, 2.56, 2.58, 2.58, 2.58, 2.58]}, "guest_off_its_site_Å": 0.01, "largest_move_of_a_host_atom_Å": 0.2, "the_cell's_moment_μB": 1, "moment_on_the_guest_μB": 0.08, "highest_filled_orbital": {"eV": 0.49, "percent_on_the_guest": 7}, "lowest_empty_orbital": {"eV": 1.12, "percent_on_the_guest": 7}}, "-3": {"nearest_atoms_Å": {"S": [2.57, 2.57, 2.58, 2.58, 2.58, 2.58]}, "guest_off_its_site_Å": 0.01, "largest_move_of_a_host_atom_Å": 0.19, "the_cell's_moment_μB": 0, "highest_filled_orbital": {"eV": 0.86, "percent_on_the_guest": 7}, "lowest_empty_orbital": {"eV": 1.43, "percent_on_the_guest": 0}}}}}, "structure": {"host": {"relaxed_in": "r²SCAN+rVV10", "relaxed_by": "our DFT code", "cell": {"a": 3.173, "c": 12.436}, "sites": [["Mo", "2c", "1/3", "2/3", 0.25], ["S", "4f", "1/3", "2/3", 0.6249]], "starting_structure": "a measured one from the Crystallography Open Database"}, "defect_in_r²SCAN+rVV10": {"supercell_vectors_Å": [[9.52, 0.0, 0.0], [4.76, 8.244, 0.0], [0.0, 0.0, 12.436]], "the_16_nearest_atoms_from_the_guest_by_charge_Å": {"0": [["S", -1.72, -0.99, 1.61], ["S", -1.72, -0.99, -1.61], ["S", 1.75, -0.99, 1.6], ["S", 1.75, -0.99, -1.6], ["S", 0.01, 2.02, 1.6], ["S", 0.01, 2.02, -1.6], ["Mo", 3.22, 0.0, 0.0], ["Mo", -1.63, -2.77, 0.0], ["Mo", -3.22, 0.0, 0.0], ["Mo", 1.59, 2.8, 0.0], ["Mo", 1.68, -2.76, 0.0], ["Mo", -1.56, 2.83, 0.0], ["S", 0.02, -3.62, 1.53], ["S", 0.02, -3.62, -1.53], ["S", -3.14, 1.85, -1.54], ["S", -3.14, 1.85, 1.54]], "-1, not settled": [["S", -1.72, -0.99, 1.61], ["S", -1.72, -0.99, -1.61], ["S", 1.75, -0.99, -1.6], ["S", 1.75, -0.99, 1.6], ["S", 0.02, 2.02, -1.59], ["S", 0.01, 2.02, 1.6], ["Mo", -3.21, -0.01, 0.0], ["Mo", -1.62, -2.77, 0.0], ["Mo", 3.23, -0.01, 0.0], ["Mo", 1.66, -2.77, 0.0], ["Mo", 1.59, 2.81, 0.0], ["Mo", -1.57, 2.83, 0.0], ["S", 0.02, -3.63, -1.53], ["S", 0.02, -3.63, 1.54], ["S", -3.14, 1.84, -1.53], ["S", -3.14, 1.84, 1.54]], "-2": [["S", -1.72, -0.99, 1.62], ["S", -1.72, -0.98, -1.62], ["S", 1.74, -0.99, 1.61], ["S", 1.74, -0.98, -1.61], ["S", 0.01, 2.01, 1.61], ["S", 0.01, 2.01, -1.61], ["Mo", -1.62, -2.77, 0.0], ["Mo", -3.22, -0.01, 0.0], ["Mo", 1.65, -2.77, 0.0], ["Mo", -1.57, 2.82, 0.0], ["Mo", 3.23, -0.02, 0.0], ["Mo", 1.59, 2.81, 0.0], ["S", 0.02, -3.64, -1.53], ["S", 0.02, -3.64, 1.54], ["S", -3.15, 1.84, 1.54], ["S", -3.15, 1.84, -1.53]], "-3": [["S", -1.71, -0.98, 1.63], ["S", -1.71, -0.98, -1.63], ["S", 1.74, -0.98, 1.63], ["S", 1.74, -0.98, -1.63], ["S", 0.02, 2.0, 1.62], ["S", 0.01, 2.0, -1.63], ["Mo", 1.64, -2.76, 0.0], ["Mo", -1.63, -2.78, 0.0], ["Mo", -1.57, 2.81, 0.0], ["Mo", -3.22, -0.02, 0.0], ["Mo", 1.59, 2.82, 0.0], ["Mo", 3.24, -0.02, 0.0], ["S", 0.02, -3.64, -1.53], ["S", 0.01, -3.64, 1.53], ["S", -3.15, 1.84, 1.53], ["S", -3.15, 1.84, -1.54]]}}}, "notes": {"on all the methods": ["Charges from +1 to −3 were calculated, in a supercell of 54 atoms whose images lie 9.5 Å apart. There, at one mean-value k-point, away from Γ, VASP relaxed 50 defect structures with PBEsol, and then, with r²SCAN+rVV10, the best at each charge that the defect held. A relaxation stops, often at its first step in the second functional, once it is predicted to gain under 4 meV more in the first or 8 meV in the second (16 after its first step), and that gain is counted. One that runs out of steps may have up to 50 meV left. The size correction (after Kumagai and Oba) uses a static permittivity of 5.8 to 14.8 by axis. That correction takes the crystal as uniform, and served for the search's comparisons of sites, structures and spins in PBEsol and r²SCAN+rVV10, and for relaxation energies. For the formation energies and levels it was then replaced, in each functional and supercell, by a like correction for a Gaussian charge in a stack of dielectric slabs, one for each layer, with 0.7 Å of vacuum between them and the same overall permittivities. That includes a dipole across the nearest gap between layers, whose size was matched to the far atoms' potentials. None of the tests against measurements used the slabs. Of the structures in PBEsol, 28 began from random distortions, at charges of +1, 0, −1, −2 and −3. Where PBEsol left other forms near the best there, the lowest few were relaxed in r²SCAN+rVV10 too. That stage found no clearly lower state that is counted.", "This Er has its usual valence at a charge of −1, so at −3 the last electrons may be trapped on the host's atoms beside it.", "Only the nearest neighbours are listed, so longer bonds may be left out.", "Every value leaves out spin–orbit coupling, which in r²SCAN+rVV10 hardly changes the host's gap.", "The host was relaxed with its symmetry kept. On a coarser k-mesh that both codes took, VASP's gap with the supercell's PAW files differs from our DFT code's in HSE06 by +0.013 eV (+0.9%), and in DD-RSH-CAM by +0.011 eV (+0.7%).", "DD-RSH-CAM's share of exact exchange comes from the electronic permittivity in r²SCAN, and wasn't made self-consistent. Fitted to the screening in the random-phase approximation on r²SCAN's bands, its inverse range is 1.39 Å⁻¹.", "The search can still miss a lower structure. In 91 settled defects of a random sample, twelve further random starting structures at each charge that they held lowered the least energy at some Fermi level by over 0.1 eV in 11, in r²SCAN's first supercell. The median of those falls was 0.4 eV (17% of the gap), and the largest 1.9 eV. Counting unstable charges too, 27 of 424 states fell by over 0.1 eV. This record's values include no such further random structures.", "These energies rest on one k-point, even in the larger supercell. ", "To scale any error here, 0.1 eV is 6.8% of this crystal's gap in HSE06. The tests and other runs of ours that the methods' notes cite mostly used earlier builds of the programs."], "on r²SCAN+rVV10": ["Aligned by the mean electrostatic potential, HSE06's valence-band top lies 0.29 eV below r²SCAN+rVV10's, and its conduction-band bottom 0.17 eV above r²SCAN+rVV10's, whose gap is 1.02 eV with the supercell's settings. Unless it is said below, a deep level stays put while those edges move, so its depth changes by that edge's shift.", "With r²SCAN+rVV10, VASP also relaxed the states that are stable or nearly so in a larger supercell, of 114 atoms whose images lie 13.8 Å apart, and corrected them likewise. That changed their energies by −0.32 eV at 0, −0.34 eV at −1, −0.28 eV at −2 and −0.26 eV at −3. Relaxations with four k-points were also run there, but one of them didn't finish, moved the far atoms too or let a carrier into a band, so these energies are the one k-point's. The results include those changes, while the structures are the first cell's. Any other charge takes the change of the nearest one that was repeated. Counting from the valence-band top, the first cell alone gave (0/−1) at 0.13 eV; (−1/−2) at 0.72 eV; (−2/−3) at 1.21 eV. A still larger cell might move the formation energy by up to as much again, either way.", "No positive state was found to be stable in the gap (though the crossing (+1/0) lies only 0.45 eV inside the valence band).", "At a charge of −1, it has 6 S at 2.57 Å, where Mo had 6 S at 2.40 Å. At a charge of 0, with one unpaired electron and 82% of the atoms' spin on six Mo, it has 6 S at 2.57 Å, where Mo had 6 S at 2.40 Å. At a charge of −2, with one unpaired electron and 79% of the atoms' spin on six Mo and one Er, it has 6 S at 2.57 Å, where Mo had 6 S at 2.40 Å. At a charge of −3, it has 6 S at 2.57 Å, where Mo had 6 S at 2.40 Å.", "Each layer's mean position in its plane was held, since in a supercell one defect can make whole layers slide, as it couldn't in a large crystal. The spin isn't settled, since in the first supercell, with two unpaired electrons the charge of −1 lies only about 0.12 eV higher than with none. The 4f electrons of Er are held in the core, so any band edge, level or trapping that they would bring is left out. That near the conduction-band bottom, and at so high a charge, (−2/−3) may not lie in the gap at all, given the error of the correction for the cell's size.", "At a charge of +1, where it isn't stable, the last carriers may be the band's own, which only so small a cell holds near the defect.", "The chemical potentials rest on energies at 0 K in r²SCAN+rVV10, by our DFT code, of the elements, the host and any competing phases, each relaxed within its symmetry and searched for lower magnetic states in small cells. Those phases were picked from lists of known and predicted crystals by earlier calculations and learned potentials' estimates, so one may have been missed. Unmeasured cells that seem to be only the host with a little of the guest weren't counted.", "The formation energy depends only on the difference between the two chemical potentials, and other pairs may give the same.", "In our DFT code's runs too the 4f electrons of Er were held in the core, which can put a potential that is counted from the metal some tenths of an eV off."], "on HSE06": ["Our DFT code then relaxed the perfect cell and seven of the defect's structures in HSE06, on the same lattice but without dispersion forces. The perfect cell's atoms moved by up to 0.02 Å, which gained 0.14 eV, and the defect's structures were given the same moves beforehand. The valence-band top and the gap of 1.35 eV are HSE06's by our DFT code for the crystal's own cell, whose atoms were relaxed likewise, but on a k-mesh and with its symmetry kept. That narrowed the gap by 0.13 eV.", "At each structure's end our DFT code searched for a lower electronic state, with the net spin free. The atoms were held in that search, so it can miss a state that is lower only once they have moved. For the states that count it found none more than 0.03 eV lower.", "With r²SCAN+rVV10, VASP also relaxed the states that are stable or nearly so in a larger supercell, of 114 atoms whose images lie 13.8 Å apart, and corrected them likewise. That changed their energies by −0.32 eV at 0, −0.34 eV at −1, −0.28 eV at −2 and −0.26 eV at −3. Relaxations with four k-points were also run there, but one of them didn't finish, moved the far atoms too or let a carrier into a band, so these energies are the one k-point's. HSE06 wasn't run in that cell, and its energies at those charges are given the same changes. Any other charge takes the change of the nearest one that was repeated.", "As the Fermi level rises through the gap, the defect's charge goes from 0 to −1, then −2, then −3. (0/−1) is shallow: no deeper state of its hole was found, and a hydrogen-like model with a calculated band mass of 0.74 free-electron masses binds it by roughly 0.086 eV. (−1/−2) lies 0.61 eV above the valence-band top and 0.74 eV below the conduction-band bottom. (−2/−3) lies 1.06 eV above the valence-band top and 0.29 eV below the conduction-band bottom. No positive state was found to be stable in the gap (though the crossing (+1/−1) lies only 0.21 eV inside the valence band).", "Counting from the valence-band top, the study from r²SCAN+rVV10's energies, in HSE06's gap of 1.48 eV on r²SCAN's structure, has (0/−1) at 0.11 eV; (−1/−2) at 0.78 eV; (−2/−3) at 1.23 eV.", "At a charge of −1, it has 6 S at 2.57 Å, where Mo had 6 S at 2.39 Å. At a charge of −2, with one unpaired electron and 69% of the atoms' spin on six Mo and one Er, it has 6 S at 2.57 Å, where Mo had 6 S at 2.39 Å. At a charge of −3, it has 6 S at 2.57 Å, where Mo had 6 S at 2.39 Å.", "The defect's own relaxation in HSE06 gained 0.02 eV at +1, 0.03 eV at 0, 0.01 eV at −1, 0.01 eV at −2 and 0.01 eV at −3.", "Each layer's mean position in its plane was held, since in a supercell one defect can make whole layers slide, as it couldn't in a large crystal. The 4f electrons of Er are held in the core, so any band edge, level or trapping that they would bring is left out. That near the conduction-band bottom, and at so high a charge, (−2/−3) may not lie in the gap at all, given the error of the correction for the cell's size.", "A shallow level's depth isn't the hybrid's own, since the model takes the mass and permittivity that the study in r²SCAN used."], "on DD-RSH-CAM": ["Our DFT code then relaxed the perfect cell and seven of the defect's structures in DD-RSH-CAM, on the same lattice but without dispersion forces. The perfect cell's atoms moved by up to 0.02 Å, which gained 0.14 eV, and the defect's structures were given the same moves beforehand. The valence-band top and the gap of 1.38 eV are DD-RSH-CAM's by our DFT code for the crystal's own cell, whose atoms were relaxed likewise, but on a k-mesh and with its symmetry kept. That narrowed the gap by 0.11 eV. DD-RSH-CAM's share of exact exchange falls from 100% at short range to 8% at long range, which is the inverse of the crystal's electronic permittivity, and is half way between at 0.3 Å. Where a band edge is made of d levels whose shell isn't full, DD-RSH-CAM's gap can be far too wide: by 1 to 3 eV in the monoxides from MnO to NiO (Liu et al., 2020, J. Phys.: Condens. Matter 32, 015502). In our tests it is 0.7 eV too wide in TiO₂, whose shell is empty, and in LiCoO₂, whose cobalt has no moment, it is 6.5 eV where HSE06 gives 4.2.", "At each structure's end our DFT code searched for a lower electronic state, with the net spin free. The atoms were held in that search, so it can miss a state that is lower only once they have moved. For the states that count it found none more than 0.03 eV lower.", "With r²SCAN+rVV10, VASP also relaxed the states that are stable or nearly so in a larger supercell, of 114 atoms whose images lie 13.8 Å apart, and corrected them likewise. That changed their energies by −0.32 eV at 0, −0.34 eV at −1, −0.28 eV at −2 and −0.26 eV at −3. Relaxations with four k-points were also run there, but one of them didn't finish, moved the far atoms too or let a carrier into a band, so these energies are the one k-point's. DD-RSH-CAM wasn't run in that cell, and its energies at those charges are given the same changes. Any other charge takes the change of the nearest one that was repeated.", "As the Fermi level rises through the gap, the defect's charge goes from 0 to −1, then −2, then −3. (0/−1) is shallow: no deeper state of its hole was found, and a hydrogen-like model with a calculated band mass of 0.74 free-electron masses binds it by roughly 0.086 eV. (−1/−2) lies 0.63 eV above the valence-band top and 0.74 eV below the conduction-band bottom. (−2/−3) lies 1.09 eV above the valence-band top and 0.29 eV below the conduction-band bottom. No positive state was found to be stable in the gap (though the crossing (+1/−1) lies only 0.17 eV inside the valence band).", "Counting from the valence-band top, the study from r²SCAN+rVV10's energies, in HSE06's gap of 1.5 eV, has (0/−1) at 0.11 eV; (−1/−2) at 0.78 eV; (−2/−3) at 1.23 eV. That puts (0/−1) 1.37 eV, (−1/−2) 0.70 eV and (−2/−3) 0.25 eV below HSE06's conduction-band bottom.", "At a charge of −1, it has 6 S at 2.58 Å, where Mo had 6 S at 2.39 Å. At a charge of −2, with one unpaired electron and 70% of the atoms' spin on six Mo and one Er, it has 6 S at 2.58 Å, where Mo had 6 S at 2.39 Å. At a charge of −3, it has 6 S at 2.58 Å, where Mo had 6 S at 2.39 Å.", "The defect's own relaxation in DD-RSH-CAM gained 0.02 eV at +1, 0.03 eV at 0, 0.02 eV at −1, 0.02 eV at −2 and 0.01 eV at −3.", "Each layer's mean position in its plane was held, since in a supercell one defect can make whole layers slide, as it couldn't in a large crystal. The 4f electrons of Er are held in the core, so any band edge, level or trapping that they would bring is left out. That near the conduction-band bottom, and at so high a charge, (−2/−3) may not lie in the gap at all, given the error of the correction for the cell's size.", "A shallow level's depth isn't the hybrid's own, since the model takes the mass and permittivity that the study in r²SCAN used."]}, "run_times": ["HSE06 single point, with a search for lower states, in our DFT code (54 atoms): 13 s on one H200.", "HSE06 relaxation, with a search for lower states, in our DFT code (54 atoms): 12 s on one H200.", "HSE06 band edges of the host in our DFT code, 2 runs (6 atoms): 6 to 8 s each on 16 vCPUs (AMD EPYC).", "HSE06 relaxation of the host's own cell in our DFT code (6 atoms): 13 s on 8 vCPUs (AMD EPYC).", "HSE06 relaxation, with a search for lower states, in our DFT code, 7 runs (54 atoms): 564 to 3,779 s each on 8 vCPUs (AMD EPYC, Intel Xeon).", "DD-RSH-CAM single point, with a search for lower states, in our DFT code (54 atoms): 23 s on one H200.", "DD-RSH-CAM relaxation, with a search for lower states, in our DFT code (54 atoms): 13 s on one H200.", "DD-RSH-CAM band edges of the host in our DFT code, 2 runs (6 atoms): 11 to 22 s each on 16 vCPUs (AMD EPYC, Intel Xeon).", "DD-RSH-CAM relaxation of the host's own cell in our DFT code (6 atoms): 11 s on 8 vCPUs (AMD EPYC).", "DD-RSH-CAM relaxation, with a search for lower states, in our DFT code, 7 runs (54 atoms): 442 to 2,157 s each on 8 vCPUs (AMD EPYC, Intel Xeon).", "HSE06 single point of a reference in our DFT code, 2 runs (1 to 2 atoms): 21 to 26 s each on 8 vCPUs (AMD EPYC).", "r²SCAN+rVV10 single point, with a search for lower states, in our DFT code, 5 runs (54 atoms): 74 to 187 s each on 8 vCPUs (AMD EPYC).", "r²SCAN+rVV10 single point of a reference in our DFT code, 2 runs (1 to 2 atoms): 5 to 8 s each on 8 vCPUs (AMD EPYC).", "G₀W₀ of the host in our DFT code (6 atoms): 8 s on 16 vCPUs (AMD EPYC).", "G₀W₀ of a doped supercell in our DFT code, 2 runs (54 atoms): 73 to 79 s each on 16 vCPUs (AMD EPYC)."]}